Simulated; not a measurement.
{"formula": "V4Si2C", "space_group": "Pbam", "property": "surface energy and work function", "of": {"face": "(1 0 0)", "termination": "V, with V at 0.26 Å and Si at 0.75 Å beneath it as cut"}, "method": {"name": "r²SCAN on a slab", "program": "dft", "known_error": "In our r²SCAN tests, work functions were 0.2 eV too low on average and up to 0.7 (37 faces of 16 crystals), and five elements' mean surface energies within 21% of measurement; compounds' are untested."}, "notes": ["The surface stress is rough: in our test on one face of a metal, it went from 0.8 to 1.9 N/m with the mesh and the thickness.", "The cut breaks 30.3 V–Si (2.49 to 2.53 Å) and 15.2 V–V (2.72 Å) bonds per nm², for the two new faces together.", "The slab is bare and stoichiometric. A learned potential (PET-OMat) chose its cut and starting positions, from which r²SCAN relaxed it. A reconstruction may have been missed, and no other thickness was tried."], "values": {"surface_energy_J_per_m2": 3.07, "work_function_eV": 4.24, "tensile_surface_stress_averaged_over_directions_N_per_m": 1.3, "outer_atoms_move_out_from_slab_middle_A": {"V": -0.04}}, "structure": {"cell": {"a": 6.483, "b": 8.965, "c": 2.941}, "sites": [["V", "4g", 0.1806, 0.0798, 0], ["V", "4h", 0.1404, 0.7999, 0.5], ["Si", "4g", 0.0643, 0.3659, 0], ["C", "2b", 0, 0, 0.5]], "relaxed_in": "r²SCAN", "starting_structure": "a calculated one from the Alexandria database", "slab": {"atoms": 28, "thickness_A": 13.0, "surface_cell": {"a": 2.94, "b": 8.97, "gamma": 90.0}}}, "ground_state": {"method": "r²SCAN", "program": "dft", "energy_above_hull_meV_per_atom": 97, "magnetic_order": "none"}, "run_times": {"this_property": ["The learned potential PET-OMat, first guess at the structure, which DFT may not use (14 atoms): 8 s on 4 vCPUs (Intel Xeon).", "The learned potential PET-OMat, screening and relaxations of candidate slabs, 3 runs (at most 112 atoms): from 57 s (1 face) to 7.6 min (13 faces) on 16 vCPUs (AMD EPYC), summing to 9.5 min.", "r²SCAN relaxation in a fixed cell, 2 runs (cell with vacuum, 6 steps): 29 s (28 atoms, 65 k-points) and 72 s (56 atoms, 26 k-points) on 16 vCPUs (AMD EPYC).", "r²SCAN relaxation in a fixed cell (28 atoms, 78 k-points, cell with vacuum, 6 steps): 4.7 min on 4 vCPUs (Intel Xeon 6975P-C).", "r²SCAN single point, 4 runs: from 52 s (14 atoms, 1,368 k-points) to 4.4 min (56 atoms, 57 k-points, cell with vacuum) on 4 vCPUs (Intel Xeon), summing to 11 min.", "r²SCAN single point, 2 runs: 14 s (14 atoms, 1,330 k-points) and 52 s (28 atoms, 133 k-points, cell with vacuum) on 16 vCPUs.", "Together these used 4.4 vCPU-hours.", "These runs were for 3 cuts of its faces together."]}}